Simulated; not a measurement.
{"formula": "OsAs2", "space_group": "Pnnm", "property": "relaxed structure and ground state", "method": {"name": "BEEF-vdW", "program": "VASP 6.6.1", "in_general": "The crystal is relaxed with density functional theory in VASP, a plane-wave PAW code, using BEEF-vdW, a nonlocal van der Waals functional that was trained on molecules, solids and surfaces, with spin. DFT starts from a learned potential's guess (PET-MAD or PET-OMat) where that lies near the starting structure, and from the starting structure too where the guess goes far. A few collinear magnetic orders are tried wherever a moment survives, and the relaxation keeps the starting symmetry unless such an order lowers it. All this is at 0 K, for perfectly ordered crystals, without zero-point energy, spin–orbit coupling or a Hubbard U. VASP gives the energies, forces and stresses, and our own optimiser moves the atoms and the cell, with the stress corrected for the finite cutoff."}, "structure": {"cell": {"a": 5.49, "b": 6.278, "c": 3.062}, "sites": [["Os", "2a", 0, 0, 0], ["As", "4g", 0.1708, 0.3658, 0]], "relaxed_in": "BEEF-vdW", "starting_structure": "a measured one from the Crystallography Open Database", "before_relaxation": {"space_group": "Pnnm", "cell": {"a": 5.412, "b": 6.19, "c": 3.013}, "sites": [["Os", "2a", 0, 0, 0], ["As", "4g", 0.1701, 0.3671, 0]]}}, "values": {"volume_Å3_per_atom": 17.59, "density_g_per_cm3": 10.7, "formation_energy_eV_per_atom": -0.129, "band_gap_eV": 0.59, "least_direct_gap_eV": 0.91, "magnetic_order": "none"}, "measured": ["Measured at an unlisted temperature: a = 5.412 Å, b = 6.190 Å and c = 3.013 Å (Acta Chemica Scandinavica A 31, 253, 1977; COD 9009917). The relaxed volume is 4.6% larger. In the measured cell, the relaxed fractional coordinates put every atom within 0.01 Å of its measured place."], "notes_on_the_results": {"notes": ["Relaxed OsAs₂: space group Pnnm, 6 atoms in the primitive cell, 17.59 Å³ per atom, 10.70 g/cm³", "Neighbours: Os has 6 As (2 at 2.48 and 4 at 2.51 Å) and 2 Os at 3.06 Å [OsAs₆ octahedron, angles 75 to 105°]. As has 3 Os (1 at 2.48 and 2 at 2.51 Å) and 1 As at 2.52 Å.", "Formation energy: −0.129 eV per atom, from hcp Os (space group P6_3/mmc) and grey As (space group R-3m).", "Magnetism: no moments survive from a start with parallel spins.", "Band gap (BEEF-vdW): 0.59 eV, indirect, from a point near k = (0, 0.37, 0.19) to a point near k = (0.5, 0.5, 0.28). The least direct gap is 0.91 eV, at a point near k = (0.01, 0.26, 0.23). Here k is in the reciprocal axes of the conventional cell."]}, "run_times": {"this_calculation": ["The learned potential PET-MAD, first guess at the structure, which DFT may not use (6 atoms): 12 s on 4 vCPUs (AMD EPYC).", "VASP, BEEF-vdW single point, 3 runs (6 atoms): from 46 s (256 k-points) to 56 s (200 k-points) on 16 vCPUs, summing to 2.5 min.", "The learned potential PET-OMat, finite-difference Hessian to precondition DFT's relaxation (6 atoms): 9 s on 4 vCPUs (AMD EPYC).", "VASP, BEEF-vdW relaxation (6 atoms, 90 k-points, 4 steps): 70 s on 16 vCPUs (Intel Xeon).", "VASP, BEEF-vdW single point with band energies (6 atoms, 200 k-points, bands at 333 k-points): 3.0 min on 16 vCPUs (AMD EPYC).", "Together these used 1.8 vCPU-hours."]}}